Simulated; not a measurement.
{"formula": "Au8Zn2Sn", "space_group": "C2/m", "property": "Mössbauer parameters", "of": {"nucleus": "197Au"}, "method": {"name": "r²SCAN", "program": "dft", "known_error": "Those of linear gold(I) were 11 to 38% too small, and those of square-planar gold(III) up to 1.9 mm/s off, most of all where the measured one is near zero."}, "notes": ["Spin–orbit coupling is left out, which can move the gradients at and beside Au and Sn. In our tests it moved some heavy elements' by next to nothing, and Bi's in Bi₂Se₃ by over half.", "Where the asymmetry is near 1, the signs and Vzz's axis say little."], "caution": "Some of these results are doubtful; see the notes after them.", "structure": {"cell": {"a": 15.04, "b": 3.985, "c": 6.727, "beta": 106.22}, "sites": [["Au", "4i", 0.1035, 0, 0.4705], ["Au", "4i", 0.1759, 0, 0.9331], ["Au", "4i", 0.3326, 0, 0.7523], ["Au", "4i", 0.4637, 0, 0.2769], ["Zn", "4i", 0.2895, 0, 0.33], ["Sn", "2a", 0, 0, 0]], "relaxed_in": "r²SCAN", "starting_structure": "a calculated one from the Alexandria database"}, "values": {"sites": {"Au1": {"isomer_shift_mm_per_s": null, "quadrupole_splitting_mm_per_s": 0.89, "Vzz_1e21_V_per_m2": 8.05, "asymmetry": 0.53, "Vzz_axis": "at 50° to its shortest bond (to Zn)"}, "Au2": {"isomer_shift_mm_per_s": null, "quadrupole_splitting_mm_per_s": 0.27, "Vzz_1e21_V_per_m2": 2.19, "asymmetry": 0.96, "Vzz_axis": "along b"}, "Au3": {"isomer_shift_mm_per_s": null, "quadrupole_splitting_mm_per_s": 1.76, "Vzz_1e21_V_per_m2": 15.3, "asymmetry": 0.7, "Vzz_axis": "at 56° to its shortest bond (to Zn)"}, "Au4": {"isomer_shift_mm_per_s": null, "quadrupole_splitting_mm_per_s": -0.3, "Vzz_1e21_V_per_m2": -2.82, "asymmetry": 0.17, "Vzz_axis": "at 46° to its shortest bond (to Zn)"}}}, "ground_state": {"method": "r²SCAN", "program": "dft", "energy_above_hull_meV_per_atom": 32, "magnetic_order": "none"}, "notes_on_the_results": {"notes": ["The parameters are for atoms at rest. Velocities are for the γ ray of 77.3 keV. The splitting has the sign of eQVzz, for the ground level's tabulated quadrupole moment Q of +547 mb (Stone, IAEA, INDC(NDS)-0833, 2021). A site's number counts its element's sites in the structure's order.", "At Au1 the isomer shift comes out as +0.44 mm/s.", "At Au2 the isomer shift comes out as +0.20 mm/s.", "At Au2, a coarser mesh of k-points changes the quadrupole splitting by 0.02 mm/s.", "At Au3 the isomer shift comes out as +1.16 mm/s.", "At Au4 the isomer shift comes out as +0.65 mm/s.", "By Löwdin's projections in the DFT code, Au1's d orbitals hold 9.77 electrons, and dxy + dx²−y² − (dxz + dyz)/2 − dz² is −0.01, with z along the axis of Vzz; Au3's d orbitals hold 9.77 electrons, and dxy + dx²−y² − (dxz + dyz)/2 − dz² is −0.02, with z along the axis of Vzz; Au4's d orbitals hold 9.74 electrons, and dxy + dx²−y² − (dxz + dyz)/2 − dz² is −0.03, with z along the axis of Vzz. These counts move charge from anions to cations, so they compare only between sites with like neighbours, and to about 0.03 electron. A positive imbalance makes Vzz more positive, but uneven p orbitals, which aren't counted, often outweigh it.", "The isomer shift is against a source in Pt, from the density at the nucleus by a straight line that is fitted to the measured shifts of 12 sites. It misses those by nearly a fifth of their range, so the shift isn't given as a value."]}, "run_times": {"this_property": ["r²SCAN single point with electric field gradients (11 atoms, 1,024 k-points): 2.2 min on 16 vCPUs (Intel Xeon).", "r²SCAN single point with electric field gradients on a coarser k-mesh as a check (11 atoms, 450 k-points): 36 s on 4 vCPUs (Intel Xeon).", "r²SCAN single point (11 atoms, 450 k-points): 31 s on 16 vCPUs (Intel Xeon).", "Together these used 45 vCPU-minutes."]}}